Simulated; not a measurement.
{"formula": "HgTe", "space_group": "P3_221", "property": "point defect", "of": {"defect": "Sb on Te's site"}, "method": {"name": "r²SCAN+rVV10 supercell at one k-point, searched from several starting structures in PBEsol, corrected for its size, and set against HSE06's band edges", "program": "VASP 6.6.1, with our DFT code for the band edges and the permittivity, and pydefect 0.10.1 for the correction", "known_error": "Twenty-four acceptors' levels were 0.26 eV from measured ones on average, and mostly too deep; formation energies were 0.5 eV off for Schottky and Frenkel pairs, nearly all in halides, and a like calculation of neutral oxygen vacancies was 0.8 eV off."}, "notes": ["Charges from +1 to −1 were calculated, in a supercell of 54 atoms whose images lie 13.0 Å apart. There, at one mean-value k-point, away from Γ, VASP relaxed eight defect structures with PBEsol, and then, with r²SCAN+rVV10, the best at each charge that the defect held. A relaxation stops, often at its first step in the second functional, once it is predicted to gain under 4 meV more in the first or 8 meV in the second, and that gain is counted. One that runs out of steps may have up to 50 meV left. The size correction (after Kumagai and Oba) uses a static permittivity of 28 to 42 by axis.", "Only the nearest neighbours are listed, so longer bonds may be left out.", "The remaining notes are on the crystal's structure and ground state.", "Without spin–orbit coupling, a narrow gap in r²SCAN+rVV10 of a compound of Sb, Te, Hg or Tl can be too wide as well as too narrow."], "values": {"host_band_gap_eV": 0.95, "stable_charges": [1, -1], "transition_levels": [{"charges": "+1/-1", "above_valence_band_eV": 0.16, "below_conduction_band_eV": 0.79}], "formation_energy_with_fermi_level_at_valence_band_top_eV": {"+1": 0.43, "-1": 0.76}, "formation_energy_with_fermi_level_in_mid_gap_eV": 0.28, "growth_for_these_energies": {"favours_the_defect": "most", "chemical_potentials_from_elements_at_0_K_eV": {"Sb": 0.0, "Te": -0.3}, "in_equilibrium_with": ["elemental Hg", "elemental Sb"]}}, "structure": {"cell": {"a": 4.558, "c": 10.284}, "sites": [["Hg", "3a", 0.3374, 0, "2/3"], ["Te", "3b", 0.4695, 0, "1/6"]], "relaxed_in": "r²SCAN+rVV10", "starting_structure": "a calculated one from the Materials Project"}, "ground_state": {"method": "r²SCAN+rVV10", "program": "our DFT code", "energy_above_hull_meV_per_atom": 9, "magnetic_order": "none"}, "notes_on_the_results": {"notes": ["Aligned by the mean electrostatic potential, HSE06's valence-band top lies 0.18 eV below r²SCAN+rVV10's, and its conduction-band bottom 0.11 eV above r²SCAN+rVV10's, whose gap is 0.66 eV with the supercell's settings. These values leave out spin–orbit coupling, which narrows the ground state's gap by 0.04 eV. Unless it is said below, a deep level stays put while those edges move, so its depth changes by that edge's shift.", "The level (+1/−1) takes more than one electron at once (negative U), and there the charge 0 lies 0.15 eV higher by a hydrogen-like estimate.", "At a charge of −1, it has 4 Hg at 2.70 to 2.90 Å, where Te had 4 Hg at 2.73 to 3.19 Å. At a charge of +1, it has 3 Hg at 2.71 to 3.21 Å and 1 Te at 2.90 Å, where Te had 4 Hg at 2.73 to 3.19 Å (of which 1 Hg is now 3.87 Å away), and lies 0.6 Å off the site, and one Hg atom has moved 1.0 Å off its site.", "With the Fermi level less than 0.20 eV below the conduction-band bottom its energy is below zero, so it would form until it had pushed the Fermi level back.", "The remaining notes are on the crystal's structure and ground state.", "The crystal lies 9 meV per atom above another structure of this formula, a measured one (COD 1537778) in space group F-43m."]}, "run_times": {"this_property": ["Our DFT code, r²SCAN single point, 2 runs (6 atoms): 9 s (75 k-points) and 18 s (243 k-points) on 4 vCPUs (Intel Xeon Platinum 8488C).", "Our DFT code, r²SCAN single point with band energies, 3 runs (6 atoms, 144 k-points): from 12 s (bands at 18 k-points) to 29 s (bands at 113 k-points) on 4 vCPUs, summing to 59 s.", "Our DFT code, HSE06 single point with band energies (6 atoms, 108 k-points, bands at 4 k-points): 56 s on 16 vCPUs (AMD EPYC).", "Our DFT code, r²SCAN DFPT Γ-point phonons, permittivity and Born charges with their ground state (6 atoms, 144 k-points, 576-point k-mesh for the density and further k-points of its own for the field's response): 76 s on 16 vCPUs (AMD EPYC).", "pydefect, finite-size charge corrections, 7 runs: 2 to 3 s each on 4 vCPUs (AMD EPYC), summing to 18 s.", "Its runs, timed or not, include those on the perfect crystal, and any on an element, but not those behind its hull of competing phases."]}}